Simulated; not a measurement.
{"formula": "Sr2TiTaO6", "space_group": "P-1", "property": "effective masses", "method": {"name": "r²SCAN+U without spin–orbit coupling or phonons, as the bare bands' conductivity masses, averaged over each edge's carriers at 300 K", "program": "The DFT code and BoltzTraP2 26.3.1"}, "notes": ["A carrier's mass is the harmonic mean over directions.", "The distance to the next band is the least at one k-point, among the states within 0.1 eV of the edge.", "Spin–orbit coupling on its heavy atoms can change the masses markedly.", "The moments are held in their order, which a real crystal may have lost at 300 K. Another order, even of nearly the same energy, can halve or double a heavy mass.", "These masses can depend strongly on the U, and with the same U two codes differed by a quarter in one of our tests. Real carriers in such a crystal may hop as small polarons, which are left out.", "The remaining notes are on the crystal's structure and ground state.", "r²SCAN+U can choose the wrong magnetic order, or give one to a crystal that really has none.", "A U can give moments to a compound with one d electron that really has none, as it does the metal SrVO₃, and VO₂, whose ions really pair.", "With a U, an order of the d orbitals can distort a crystal far more than it really does."], "caution": "Some of these results are doubtful; see the notes after them.", "structure": {"cell": {"a": 5.579, "b": 5.627, "c": 5.638, "alpha": 119.51, "beta": 90.93, "gamma": 118.82}, "sites": [["Sr", "2i", 0.252, 0.5034, 0.7491], ["Ti", "1a", 0, 0, 0], ["Ta", "1f", 0.5, 0, 0.5], ["O", "2i", 0.1977, 0.9722, 0.2742], ["O", "2i", 0.2652, 0.5108, 0.2784], ["O", "2i", 0.2997, 0.0144, 0.7887]], "relaxed_in": "r²SCAN+U (U = 1.4 eV on Ti)", "starting_structure": "a calculated one from the Alexandria database"}, "values": {"electron_mass_mₑ": 0.74, "electron_masses_by_direction_mₑ": {"at 3° from [101]": 0.49, "at 3° from [10−1]": 0.61, "normal to the ac plane": 2.7}, "electron_density_of_states_mass_mₑ": 1.5, "effective_density_of_conduction_states_at_300_K_per_cm3": 4.8e+19, "distance_to_the_next_conduction_band_of_its_spin_eV": 0.01, "hole_mass_mₑ": 3.1, "hole_masses_by_direction_mₑ": {"at 7° from the normal to the ac plane": 1.9, "at 9° from [10−1]": 2.4, "at 5° from [101]": 31}, "hole_density_of_states_mass_mₑ": 5.3, "effective_density_of_valence_states_at_300_K_per_cm3": 3.1e+20, "distance_to_the_next_valence_band_of_its_spin_eV": "over 3"}, "ground_state": {"method": "r²SCAN+U", "program": "dft", "energy_above_hull_meV_per_atom": 0, "magnetic_order": "antiferromagnetic"}, "notes_on_the_results": {"notes": ["Holes: 1.90 mₑ at 7° from the normal to the ac plane, 2.42 at 9° from [10−1] and 30.8 at 5° from [101], with a harmonic mean of 3.08. Their density-of-states mass, with all bands and valleys, is 5.31 mₑ. At the edge's own wavevector, the next band of its spin lies 3.36 eV lower. Among the states within 0.1 eV of the edge, that vertical distance falls to about 3.02 eV.", "The gap of these bands, 0.62 eV, is well under HSE06's, 1.36, but HSE06 can overstate the gaps of such compounds, so either may be the nearer.", "The magnetic cell is twice as large as the crystal's primitive cell. That folds the bands, so the next band can be the same one, brought from another wavevector.", "The remaining notes are on the crystal's structure and ground state.", "The crystal's relaxation began in space group Fm-3m with 10 atoms in the primitive cell, and didn't keep that symmetry."], "on_the_method": {"known_error": "We have no test on magnets or on bands as narrow as its holes', whose masses depend strongly on the functional and the U, and whose real carriers often hop as small polarons."}}, "run_times": {"this_property": ["r²SCAN+U single point with band energies, 5 runs (20 atoms, 150 k-points, spin-polarised): from 45 s (bands at 261 k-points) to 65 s (bands at 302 k-points) on 16 vCPUs (AMD EPYC), summing to 4.5 min.", "BoltzTraP2, band interpolation and Boltzmann transport (20 atoms, 8 bands, 633 irreducible k-points): 7 s on 4 vCPUs (Intel Xeon).", "Together these used 73 vCPU-minutes."]}}